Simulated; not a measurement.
{"formula": "Pt12In3Ge", "space_group": "P4/mmm", "property": "orbital make-up of the electronic states", "method": {"name": "r²SCAN, with Löwdin's projections of the states", "program": "our DFT code", "known_error": "In our tests on 61 crystals, our DFT code and VASP agreed within 0.05 eV on a centre and 1 point on a share nine times in ten, but another choice of orbitals often changes a share by 10 to 60% of itself, and typically moves a centre by 0.1 eV, or by 0.3 for an early metal's d and 0.7 for a metal's p."}, "notes": ["Our DFT code projects the states on free atoms' orbitals, made orthogonal by Löwdin's method, and our own script averages over energy, so counts and shares are approximate.", "A shell's centre is the mean energy of the middle 80% of its filled states, over all its element's atoms, and its marks are the means around their 10% and 90% points. Its count includes its share of the bonds, so a formally empty shell has one too.", "Energies are from the Fermi level, and states are counted down to −12 eV, or −17 for In 5s, In 5p, Ge 4s and Ge 4p. A shell may have gaps between its marks, so its centre is a mean and needn't be a level. Weight in a distant band can pull a mark far out, and the centre too.", "Densities of states are of both spins, and are converged to about 5%, except beside narrow peaks and in dips. Those at the Fermi level are averaged over about 0.1 eV, so beside a steep edge they take in its tail.", "The rest of the states lies in shells that aren't named, such as most elements' outer s, or in no orbital, as between the atoms. Most metals' empty p shells aren't projected on, so their neighbours' counts and shares take in part of that weight.", "These states are calculated without spin–orbit coupling, which would split In 5p and Pt 5d."], "structure": {"cell": {"a": 3.991, "c": 15.984}, "sites": [["Pt", "1a", 0, 0, 0], ["Pt", "1b", 0, 0, 0.5], ["Pt", "2g", 0, 0, 0.254], ["Pt", "4i", 0, 0.5, 0.1264], ["Pt", "4i", 0, 0.5, 0.3805], ["In", "1c", 0.5, 0.5, 0], ["In", "2h", 0.5, 0.5, 0.2515], ["Ge", "1d", 0.5, 0.5, 0.5]], "relaxed_in": "r²SCAN", "starting_structure": "a calculated one from the Alexandria database"}, "values": {"filled_shells": {"Pt 5d": {"electrons_per_atom": 9.0, "centre_eV": -3.22, "lower_mark_eV": -5.7, "upper_mark_eV": -1.0}, "In 5s": {"electrons_per_atom": 1.2, "centre_eV": -6.32, "lower_mark_eV": -9.1, "upper_mark_eV": -0.5}, "In 5p": {"electrons_per_atom": 2.1, "centre_eV": -4.74, "lower_mark_eV": -7.7, "upper_mark_eV": -1.6}, "Ge 4s": {"electrons_per_atom": 1.6, "centre_eV": -8.72, "lower_mark_eV": -11.3, "upper_mark_eV": -1.1}, "Ge 4p": {"electrons_per_atom": 2.5, "centre_eV": -5.35, "lower_mark_eV": -7.6, "upper_mark_eV": -1.9}}, "states_at_the_fermi_level_per_eV_per_atom": 0.68, "mean_states_per_eV_per_atom_in_ranges_from_the_fermi_level": {"−1.5 to 0 eV": 0.91, "−0.3 to 0 eV": 0.77, "0 to 0.3 eV": 0.49, "0 to 1.5 eV": 0.31}, "shares_at_the_fermi_level_percent": {"Pt 5d": 87, "In 5s": 4, "In 5p": 2, "Ge 4p": 1, "the rest": 5}, "states_at_the_fermi_level_per_eV_per_atom_of_its_element": {"Pt 5d": 0.79, "In 5s": 0.15, "In 5p": 0.086, "Ge 4s": 0.019, "Ge 4p": 0.088}}, "ground_state": {"method": "r²SCAN", "program": "our DFT code", "energy_above_hull_meV_per_atom": 25, "magnetic_order": "none"}, "notes_on_the_results": {"notes": ["Within 1.5 eV of the Fermi level the density of states, per eV and atom and averaged over about 0.1 eV, is highest (1.60) at the lower end of that range. Within 1.5 eV of the Fermi level it is lowest (0.093) at +0.65 eV.", "The remaining notes are on the crystal's structure and ground state.", "Spin–orbit coupling takes the ground state's density of states at the Fermi level from 0.68 to 0.53 per eV per atom."]}, "run_times": {"this_property": ["Our DFT code, r²SCAN single point with density of states (16 atoms, 243 k-points, 1,445-point k-mesh for the density of states): 37 s on 16 vCPUs (Intel Xeon)."]}}